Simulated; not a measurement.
{"formula": "EuLuPd2", "space_group": "P4/mmm", "property": "optical response and colour of a metal", "method": {"name": "r²SCAN", "program": "dft", "known_error": "In our tests on 21 metals, its reflectance near 633 nm missed the measured one by 4 percentage points in the median, but by 19 to 28 in copper, TiN and AuAl₂, and in an earlier test by 38 in VN."}, "notes": ["The spectrum is that of independent particles, without local fields or spin–orbit coupling. The free electrons' damping isn't calculated, but taken as 0.1 eV. The transitions between bands are smeared by 0.1 eV, and their lifetimes, which would smooth peaks and dips, are left out.", "A reflectance is a flat surface's at normal incidence, and the colour is that of its mirror reflection in daylight. They and ε are means over polarisations. The film is free-standing and has that mean ε, and the sunlight is AM1.5G. The sphere is far smaller than the wavelength, and a value for a range is a mean over photon energy.", "These are the figures of the magnetic order that is given, and can change much with that order. The plasma energy and colour can be far off if the moments are false. r²SCAN misplaces the f levels of Eu, so the transitions from or to them are unreliable.", "The lowest plasmon is taken as the first energy at which ε₁ rises through zero with an ε₂ under 2, or under 5 if that zero is sharp. The strongest peak of energy loss can lie far higher. Over 8 eV ε₁ often grazes zero, so the plasmon can be many eV wide, and another zero could have counted. Its energy hasn't been tested against measurement.", "The remaining notes are on the crystal's structure and ground state.", "r²SCAN puts Eu's filled 4f levels too high, which narrows the gap of a compound of divalent Eu or closes it, and its volume can be 5% too small.", "r²SCAN can choose the wrong magnetic order in a metal."], "values": {"unscreened_plasma_energy_of_free_electrons_eV": 4.78, "least_unscreened_plasma_energy_over_polarisations_eV": 4.51, "polarisation_of_plasmon_and_onset": "none, as they are those of the mean ε", "lowest_plasmon_eV": 10.7, "interband_onset_eV": null, "reflectance_percent": {"450 nm": 42, "550 nm": 60, "633 nm": 61, "650 nm": 61}, "permittivity_at_633_nm": {"ε1": -7.1, "ε2": 14}, "interband_ε2": {"0.5 eV": 49, "0.75 eV": 40, "1 eV": 23, "1.25 eV": 23, "1.5 eV": 19, "2 eV": 13, "3 eV": 6.0, "5 eV": 5.7}, "plasmonic_quality_−ε1/ε2_at_633_nm": 0.53, "colour_CIELAB": {"L*": 81, "a*": -5, "b*": 16, "C*": 16}, "sunlight_absorbed_by_an_opaque_piece_percent": 39, "daylight_through_a_10_nm_film_percent": 37, "width_of_hyperbolic_range_eV": 0.0, "absorption_of_a_small_sphere_in_water_um2_per_um3": {"400 to 700 nm": 30, "700 to 1350 nm": 6.2}, "mean_interband_ε2_from_800_to_2500_nm": 30}, "structure": {"cell": {"a": 3.478, "c": 7.185}, "sites": [["Eu", "1a", 0, 0, 0], ["Lu", "1b", 0, 0, 0.5], ["Pd", "2h", 0.5, 0.5, 0.2853]], "relaxed_in": "r²SCAN", "starting_structure": "a calculated one from the Alexandria database"}, "ground_state": {"method": "r²SCAN", "program": "dft", "energy_above_hull_meV_per_atom": 6, "magnetic_order": "ferromagnetic"}, "notes_on_the_results": {"notes": ["The free electrons' plasma energy is 4.78 eV (4.9 across c and 4.5 along c). The mean ε₁ first rises through zero at 3.09 eV, but with an ε₂ of 6.1 that is too damped to count as a plasmon. The lowest zero that is sharp, or has little loss, is the plasmon at 10.70 eV.", "Up to 8 eV, the mean ε₂ of the transitions between bands has a local peak of 7.8 at 5.6 eV. It is already over 1 at 0.3 eV, the lowest energy that is looked at, so no onset is given. A clear window, in which it stays under 1 just above the plasmon, is looked for only where the plasmon lies under 5 eV.", "At 633 nm, depending on the polarisation, it reflects 63% across c and 56% along c, a contrast of 7 points.", "Between 0.5 and 5 eV, a small sphere of it in water absorbs with its most prominent peak at 2.73 eV, where its cross-section for each volume is 45 μm² per μm³ and ε is −2.0 + 5.8i for the polarisation that absorbs most. The sphere's plasmon needs ε₁ near −3.5 and a small ε₂.", "From 4.09 eV to 4.37 eV, ε₁ is negative for one polarisation and positive for another, and that is the widest of several such stretches. But to count as hyperbolic it has to be larger in size than ε₂ in both, and no such range is 0.05 eV wide. Within that stretch it comes nearest at 4.24 eV, where ε is 1.4 + 6.4i across c and −0.60 + 5.9i along c."]}, "run_times": {"this_property": ["r²SCAN single point with independent-particle optics (4 atoms, 3,072 k-points, 1,536-point k-mesh for the optics, 97 bands, k·p interpolation between the k-points, spin-polarised): 38 s on 16 vCPUs (AMD EPYC)."]}}